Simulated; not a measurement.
{"formula": "K2C4O2S2·2H2O", "space_group": "P2_1/c", "property": "electronic permittivity and Born charges", "method": {"name": "HSE06 perturbation theory, with the ions held, on the structure from r²SCAN+rVV10", "program": "dft", "known_error": "In our tests of HSE06 on 19 crystals without moments, the electronic permittivity was typically 2% from the measured one, and at worst 35% too low, but no tested crystal was molecular or hydrogen-bonded."}, "notes": ["The indices and the reflectance, at normal incidence, hold well below the gap and above the vibrations, and the polarisability is by Clausius and Mossotti's relation. A single permittivity is a mean over directions, and the single index and the reflectance follow from the mean electronic permittivity. The principal indices are listed lowest first, and the birefringence is their spread.", "Tensors have x along a and y in the plane of a and b, and a Born tensor is that of the atom at its site's listed position, with a row for each direction of the field. An element's sites are numbered in the structure's order.", "The structure's stability wasn't tested in HSE06.", "The remaining notes are on the crystal's structure and ground state.", "The gap in r²SCAN+rVV10 is typically 20 to 30% too narrow, by our tests."], "caution": "Some of these results are doubtful; see the notes after them.", "structure": {"cell": {"a": 7.243, "b": 8.285, "c": 8.076, "beta": 112.66}, "sites": [["K", "4e", 0.1242, 0.1564, 0.2306], ["H", "4e", 0.1913, 0.5636, 0.0744], ["H", "4e", 0.2168, 0.7614, 0.6358], ["C", "4e", 0.3495, 0.0246, 0.9608], ["C", "4e", 0.4967, 0.0455, 0.8788], ["O", "4e", 0.1155, 0.6626, 0.0622], ["O", "4e", 0.1697, 0.056, 0.9157], ["S", "4e", 0.4953, 0.1161, 0.6847]], "relaxed_in": "r²SCAN+rVV10", "starting_structure": "a calculated one from the Materials Cloud three-dimensional crystals database, as copied in the data set Massive Atomic Diversity"}, "values": {"electronic_permittivity": 3.35, "refractive_index": 1.83, "principal_refractive_indices": [1.624, 1.66, 2.158], "birefringence": 0.534, "reflectance_below_the_gap": 0.086, "electronic_polarisability_Å3_per_formula_unit": 23.5, "electronic_permittivity_tensor": [[3.06, 0, -0.7], [0, 2.64, 0], [-0.7, 0, 4.35]], "born_charges_e": [{"site": "K", "mean": 1.26, "tensor": [[1.37, 0.07, 0.03], [0.06, 1.15, 0.06], [0.09, 0.27, 1.25]]}, {"site": "H1", "mean": 0.44, "tensor": [[0.36, -0.07, 0.03], [-0.08, 0.49, 0], [0.27, -0.36, 0.46]]}, {"site": "H2", "mean": 0.47, "tensor": [[0.56, -0.32, 0.25], [-0.31, 0.61, -0.29], [-0.09, 0.01, 0.22]]}, {"site": "C1", "mean": 0.6, "tensor": [[2.64, -0.89, 1.41], [-0.87, 0.23, 0.41], [1.17, 0.64, -1.08]]}, {"site": "C2", "mean": 0.96, "tensor": [[-0.43, 0.83, -1.62], [0.68, 0.23, -1.1], [-1.52, -1.48, 3.08]]}, {"site": "O1", "mean": -0.97, "tensor": [[-1.01, -0.15, -0.18], [-0.14, -1.06, -0.2], [-0.08, 0.31, -0.84]]}, {"site": "O2", "mean": -1.34, "tensor": [[-2.55, 0.42, -0.62], [0.45, -0.81, -0.01], [-0.49, -0.12, -0.65]]}, {"site": "S", "mean": -1.42, "tensor": [[-0.95, -0.4, 0.69], [-0.38, -0.85, 0.53], [0.65, 0.67, -2.45]]}]}, "ground_state": {"method": "r²SCAN+rVV10", "program": "dft", "energy_above_hull_meV_per_atom": 180, "magnetic_order": "none"}, "notes_on_the_results": {"notes": ["Those differ slightly, which adds to the error of any difference between the runs, and can by itself fail a check.", "The field's first k-mesh was too coarse, so HSE06's response is from a finer one."]}, "run_times": {"this_property": ["HSE06 single point (32 atoms, 12 k-points): 47 s on 16 vCPUs (Intel Xeon).", "HSE06 DFPT permittivity and Born charges with their ground state (32 atoms, 12 k-points): 9.9 min on 32 vCPUs (Intel Xeon).", "r²SCAN DFPT permittivity and Born charges with their ground state (32 atoms, 12 k-points): 38 s on 16 vCPUs (AMD EPYC).", "r²SCAN DFPT permittivity and Born charges with their ground state (32 atoms, 40 k-points, further k-points of its own for the field's response): 91 s on 16 vCPUs (Intel Xeon).", "HSE06 DFPT permittivity and Born charges with their ground state (32 atoms, 48 k-points, further k-points of its own for the field's response): 11 min on 32 vCPUs (Intel Xeon).", "Together these used 12 vCPU-hours."]}}